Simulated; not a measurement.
{"formula": "CaAu2Ga", "space_group": "R-3m", "property": "optical response and colour of a metal", "method": {"name": "r²SCAN", "program": "dft", "known_error": "In our tests on 21 metals, its reflectance near 633 nm missed the measured one by 4 percentage points in the median, but by 19 to 28 in copper, TiN and AuAl₂, and in an earlier test by 38 in VN."}, "notes": ["The spectrum is that of independent particles, without local fields or spin–orbit coupling. The free electrons' damping isn't calculated, but taken as 0.1 eV. The transitions between bands are smeared by 0.1 eV, and their lifetimes, which would smooth peaks and dips, are left out.", "A reflectance is a flat surface's at normal incidence, and the colour is that of its mirror reflection in daylight. They and ε are means over polarisations. The film is free-standing and has that mean ε, and the sunlight is AM1.5G. The sphere is far smaller than the wavelength, and a value for a range is a mean over photon energy. The dip is the lowest clear local minimum from 390 to 750 nm, and its place is only rough.", "r²SCAN puts the filled d bands of Au too high, so any transitions from them begin too low, in a true metal by some tenths of an eV.", "The lowest plasmon is taken as the first energy at which ε₁ rises through zero with an ε₂ under 2, or under 5 if that zero is sharp. The strongest peak of energy loss can lie far higher."], "caution": "The crystal's structure or ground state is in some doubt; see the notes after the results.", "structure": {"cell": {"a": 4.491, "c": 14.75}, "sites": [["Ca", "3a", 0, 0, 0], ["Au", "6c", 0, 0, 0.2115], ["Ga", "3b", 0, 0, 0.5]], "relaxed_in": "r²SCAN", "starting_structure": "a calculated one from the Alexandria database"}, "values": {"unscreened_plasma_energy_of_free_electrons_eV": 6.85, "least_unscreened_plasma_energy_over_polarisations_eV": 4.49, "polarisation_of_plasmon_and_onset": "across c", "lowest_plasmon_eV": 2.98, "interband_onset_eV": null, "width_of_clear_window_above_plasmon_eV": 0.0, "reflectance_percent": {"450 nm": 50, "550 nm": 68, "633 nm": 74, "650 nm": 74}, "permittivity_at_633_nm": {"ε1": -11, "ε2": 6.8}, "dip_in_reflectance": {"wavelength_nm": 410, "reflectance_percent": 25}, "interband_ε2": {"0.5 eV": 43, "0.75 eV": 25, "1 eV": 14, "1.25 eV": 9.3, "1.5 eV": 12, "2 eV": 5.8, "3 eV": 4.2, "5 eV": 5.7}, "plasmonic_quality_−ε1/ε2_at_633_nm": 1.7, "colour_CIELAB": {"L*": 86, "a*": -3, "b*": 18, "C*": 18}, "sunlight_absorbed_by_an_opaque_piece_percent": 29, "daylight_through_a_10_nm_film_percent": 53, "width_of_hyperbolic_range_eV": 0.0, "absorption_of_a_small_sphere_in_water_um2_per_um3": {"400 to 700 nm": 36, "700 to 1350 nm": 4.5}, "mean_interband_ε2_from_800_to_2500_nm": 18}, "ground_state": {"method": "r²SCAN", "program": "dft", "energy_above_hull_meV_per_atom": 91, "magnetic_order": "none"}, "notes_on_the_results": {"notes": ["The free electrons' plasma energy is 6.85 eV (7.8 across c and 4.5 along c). The plasmon is given for light polarised across c, where the crystal conducts best. With the transitions between bands, the lowest plasmon lies at 2.98 eV, where that polarisation's ε₁ rises through zero and ε₂, with the free electrons' part, is 3.2. With such a loss a zero counts only if its width is under a fifth of its energy, and this one's width is 0.49 eV. By axis, the lowest plasmons are: 2.98 eV across c and none under 8 eV (a zero at 1.24 eV is too damped) along c.", "Up to 8 eV, the mean ε₂ of the transitions between bands has a local peak of 8.5 at 3.5 eV. For light polarised across c, the ε₂ of the transitions between bands is already over 1 at 0.3 eV, the lowest energy that is looked at, so no onset is given. It is over 1 at the plasmon, so no clear window, in which it would stay under 1, opens there.", "At 633 nm, by axis, ε is −16 + 5.4i across c and −3.2 + 9.5i along c. Depending on the polarisation, it reflects 86% across c and 50% along c, a contrast of 36 points.", "Between 0.5 and 5 eV, a small sphere of it in water absorbs with its most prominent peak at 2.73 eV, where its cross-section for each volume is 93 μm² per μm³ and ε is −3.5 + 2.3i for the polarisation that absorbs most. The sphere's plasmon needs ε₁ near −3.5 and a small ε₂.", "From 3.87 eV to 8 eV, the highest that is looked at, ε₁ is negative for one polarisation and positive for another, and that is the widest of several such stretches. But to count as hyperbolic it has to be larger in size than ε₂ in both, and no such range is 0.05 eV wide. Within that stretch it comes nearest at 5.80 eV, where ε is −2.2 + 4.2i across c and 1.6 + 3.9i along c.", "The remaining notes are on the crystal's structure and ground state.", "The crystal lies 91 meV per atom above another structure of this formula, one from OQMD in space group Pnma."]}, "run_times": {"this_property": ["r²SCAN single point with independent-particle optics (4 atoms, 700 k-points, 175-point k-mesh for the optics, 63 bands, k·p interpolation between the k-points): 67 s on 4 vCPUs (Intel Xeon)."]}}